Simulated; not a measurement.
{"formula": "LiGd2RuO6", "space_group": "P2_1/c", "property": "relaxed structure and formation energy", "method": {"name": "r²SCAN", "program": "dft", "known_error": "On oxides and halides in our tests, it missed measured formation enthalpies by 0.07 eV per atom and volumes by 1% on average. Its competing phases and elements may have used any of our builds. Put on one zero, their energies agreed within 0.13 meV per atom in nine of ten, but about one magnetic run in fifty ended in another state."}, "notes": ["A learned potential took the relaxation's first steps, and DFT finished it. No distortion of lower symmetry was looked for, except any that an order of spins or orbitals brings, so the crystal may be unstable against one.", "The hull is built from a list of measured and predicted phases of these elements, in the same method. Most of those were relaxed by a learned potential and then loosely by DFT, which in a few left the potential's cell as it was.", "In our tests the cohesive energies of 22 transition metals missed by 0.4 eV per atom on average, and a compound carries its elements' errors in proportion.", "A label such as O1 counts that element's sites, in the structure's order.", "The formation energy is relative to bcc Li, ferromagnetic hcp Gd, hcp Ru and O₂ molecules.", "Our list of phases has no other structure of this formula, so none was compared.", "The relaxed crystal is itself among the listed phases, one from the Materials Project.", "Its gap is called direct or indirect in the zone of the magnetic cell, which is twice as large as the crystal's primitive cell and folds its bands.", "The calculation leaves out spin–orbit coupling, which is strong on Ru, and can change or remove the moments, and with them the order and any gap.", "r²SCAN can choose the wrong magnetic order, or give one to a crystal that really has none."], "caution": "Some of these results are doubtful; see the notes after them.", "values": {"formation_energy_eV_per_atom": -2.677, "energy_above_hull_meV_per_atom": 0, "cohesive_energy_eV_per_atom": 5.97, "band_gap_eV": 1.3, "gap_is_direct": false, "least_direct_gap_eV": 1.37, "density_g_per_cm3": 7.47, "volume_Å3_per_atom": 11.53, "magnetic_order": "antiferromagnetic", "kind_of_order_is_decided_in_this_method": true, "net_moment_μB_per_formula_unit": 0.0, "dimensions_of_bonding": 3, "is_polar": false, "nearest_neighbours_Å": {"Ru–O": 1.95, "Li–O": 2.04, "Gd–O": 2.28}, "neighbours": {"Li": "6 O (2 at 2.04 and 4 at 2.14 Å) [LiO₆ octahedron, angles 87 to 93°]", "Gd": "8 O at 2.28 to 2.68 Å [1 more O at 3.21 Å]", "Ru": "6 O (4 at 1.95 and 2 at 1.96 Å) [RuO₆ octahedron]", "O1": "1 Ru at 1.95 Å, 1 Li at 2.14 Å and 3 Gd (1 at 2.32, 1 at 2.53 and 1 at 2.61 Å)", "O2": "1 Ru at 1.96 Å, 1 Li at 2.14 Å and 3 Gd (1 at 2.34, 1 at 2.51 and 1 at 2.68 Å)", "O3": "1 Ru at 1.95 Å, 1 Li at 2.04 Å and 2 Gd at 2.28 and 2.32 Å"}, "shortest_distances_of_other_pairs_Å": {"Li–Gd": 3.07, "Gd–Ru": 3.08, "Gd–Gd": 3.77, "Li–Ru": 3.79}, "lowest_mixture_of_other_formulas": [{"formula": "Gd3RuO7", "space_group": "Pna2_1", "share_of_atoms": 0.733, "formation_energy_eV_per_atom": -2.967, "structure_is_from": "the Materials Project"}, {"formula": "Li3RuO4", "space_group": "P2/c", "share_of_atoms": 0.267, "formation_energy_eV_per_atom": -1.808, "structure_is_from": "the Materials Project"}], "energy_above_that_mixture_meV_per_atom": -19}, "structure": {"cell": {"a": 5.321, "b": 5.72, "c": 9.21, "beta": 124.69}, "sites": [["Li", "2a", 0, 0, 0], ["Gd", "4e", 0.2296, 0.0769, 0.7488], ["Ru", "2d", 0.5, 0, 0.5], ["O", "4e", 0.1478, 0.1812, 0.4488], ["O", "4e", 0.2668, 0.7083, 0.442], ["O", "4e", 0.3646, 0.0365, 0.2555]], "relaxed_in": "r²SCAN", "before_relaxation": {"source": "a calculated one from the Materials Project", "space_group": "P2_1/c", "cell": {"a": 5.387, "b": 5.776, "c": 9.346, "beta": 124.66}, "sites": [["Li", "2a", 0, 0, 0], ["Gd", "4e", 0.2308, 0.077, 0.7482], ["Ru", "2d", 0.5, 0, 0.5], ["O", "4e", 0.1428, 0.1802, 0.4466], ["O", "4e", 0.2671, 0.7056, 0.4405], ["O", "4e", 0.3665, 0.0381, 0.2553]]}}, "notes_on_the_results": {"notes": ["Through its 6 O, Li shares faces with 2 Gd, edges with 4 Gd, and corners with 2 Gd and 6 Ru. Through its 8 O, Gd shares faces with 1 Li and 1 Ru, edges with 2 Li, 4 Gd and 2 Ru, and corners with 1 Li, 6 Gd and 1 Ru. Through its 6 O, Ru shares faces with 2 Gd, edges with 4 Gd, and corners with 6 Li and 2 Gd.", "Without a U, the gap in r²SCAN of a compound with moments on an open d shell can be several times too narrow."]}, "run_times": {"relaxation_and_ground_state": ["r²SCAN single point, 28 runs (spin-polarised): from 16 s (20 atoms, 60 k-points, light settings) to 2.4 min (20 atoms, 192 k-points) on 4 vCPUs, summing to 22 min.", "r²SCAN relaxation, 4 runs (spin-polarised): from 39 s (40 atoms, 24 k-points, 4 steps) to 98 s (20 atoms, 90 k-points, 6 steps) on 4 vCPUs (Intel Xeon), summing to 4.7 min.", "r²SCAN single point with band energies, 2 runs (40 atoms, 96 k-points, spin-polarised): 34 s (bands at 34 k-points) and 46 s (bands at 61 k-points) on 16 vCPUs (AMD EPYC).", "Together these used 2.1 vCPU-hours."]}}